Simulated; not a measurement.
{"formula": "LaZn2", "space_group": "Imma", "property": "electron–phonon coupling and superconductivity", "method": {"name": "Harmonic phonons and their coupling to the electrons by linear response in r²SCAN, without spin–orbit coupling, and then the isotropic Eliashberg equations, with an assumed μ* of 0.13, the conventional value (arXiv:cond-mat/9604124), which we take at the phonons' root mean square energy", "program": "dft", "known_error": "In our tests on 39 superconductors it gave 0.3 to 5.5 times the measured transition temperature, and typically 1.3 times, on 20 its λ was typically 1.5 times the value inferred from experiment, and a few metals that hardly superconduct, or don't, got transitions of up to 12 K."}, "notes": ["The mesh of phonons stands for a supercell 12 Å wide. The electrons' smearing of 0.4 eV, with which the phonons were calculated, can hide a weak charge-density wave. For the sums over the Fermi surface, the phonons and their coupling were interpolated onto a much denser mesh.", "Our own script gets the gap at 0 K, which is Δ and not 2Δ, from the isotropic transition by Mitrović's fit, the coherence length from that gap, and the penetration depth from λ and the plasma energy, as means over directions for a crystal without defects."], "caution": "Some of these results are doubtful; see the notes after them.", "values": {"electron_phonon_coupling_lambda": 0.99, "lambda_by_the_element_that_moves": {"La": 0.5, "Zn": 0.49}, "three_lowest_branches_share_of_lambda_percent": 43, "most_strongly_coupled_share_of_the_zone_that_gives_half_of_lambda_percent": 44, "superconducting_temperature_K": 6.1, "superconducting_temperature_at_other_mu_star_K": {"0.10": 7.3, "0.16": 4.9}, "superconducting_temperature_anisotropic_K": 6.2, "superconducting_temperature_by_mcmillans_formula_K": 6.2, "superconducting_temperature_by_allen_and_dynes_formula_K": 6.6, "superconducting_gap_meV": 1.0, "gap_spread_percent": 30, "london_penetration_depth_nm": 75, "coherence_length_nm": 37, "sommerfeld_coefficient_with_phonon_enhancement_mJ_per_K2_per_mol_of_formula_units": 13, "states_of_both_spins_at_fermi_level_per_eV_per_atom": 0.93, "plasma_energy_eV": 3.7, "root_mean_square_fermi_speed_1e6_m_per_s": 0.35, "coupling_weighted_logarithmic_mean_phonon_energy_meV": 9.1, "coupling_weighted_root_mean_square_phonon_energy_meV": 11, "lambda_times_mean_square_phonon_energy_meV2": 120, "phonon_energy_below_which_half_of_lambda_lies_meV": 9.2, "highest_phonon_energy_meV": 22}, "structure": {"cell": {"a": 4.67, "b": 7.611, "c": 7.466}, "sites": [["La", "4e", 0, 0.25, 0.0425], ["Zn", "8h", 0, 0.0632, 0.6636]], "relaxed_in": "r²SCAN", "starting_structure": "a calculated one from the Materials Project"}, "ground_state": {"method": "r²SCAN", "program": "dft", "energy_above_hull_meV_per_atom": 0, "magnetic_order": "none"}, "notes_on_the_results": {"notes": ["The density of states is averaged over much less than 0.1 eV, and a mean over that range differs from it.", "The anisotropic transition temperature is from equations that let the gap vary over the Fermi surface, and follow the density of states away from the Fermi level. At a quarter of that temperature, the middle 90% of the states at the Fermi level have gaps of 0.84 to 1.14 meV, a spread of 30% of their mean.", "With an eighth of the points on the mesh for the Fermi surface, λ comes out 6% lower, and the transition 0.7 K lower. That is usually mostly the coarser mesh's own error, and no error bar. The full mesh's density of states is within 3% of the converged one. The phonons' own mesh wasn't refined. At q = (0, 0.5, 0.5) and q = (0.5, 0.5, 0) in the reciprocal axes of the cell that is given, where a distortion would double the primitive cell, the phonons are merely interpolated, so an instability there could be missed.", "The remaining notes are on the crystal's structure and ground state.", "Learned potentials relaxed some other structures of this formula and put them higher, and DFT didn't calculate them, so one may still be lower."]}, "run_times": {"this_property": ["r²SCAN single point, 2 runs (6 atoms): 6 s (75 k-points) and 14 s (768 k-points) on 4 vCPUs (AMD EPYC).", "r²SCAN relaxation (6 atoms, 288 k-points, 2 steps): 9 s on 4 vCPUs (AMD EPYC).", "r²SCAN DFPT electron–phonon coupling with its ground state, Boltzmann resistivity and Eliashberg equations (6 atoms, 432 k-points, 16-point q-mesh, 8,192-point fine k- and q-mesh): 79 min on 60 vCPUs (AMD EPYC).", "Together these used 79 vCPU-hours."]}}